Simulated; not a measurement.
{"material": "PdCd", "structure_type": "space group P4/mmm", "space_group": "P4/mmm (123)", "method": "Plane-wave PAW DFT, on a perfect, fully ordered crystal. r²SCAN, PBEsol and RPBE each relaxed it at 0 K within its space group, and searched its primitive cell for a lower electronic or magnetic state. Each keeps its own lattice. The main method is r²SCAN, whose lattice and moments any further method takes, with no such search. Spin–orbit coupling is left out unless it's named. The linearised Boltzmann equation was solved with harmonic phonons and their couplings from density-functional perturbation theory. It leaves out thermal expansion, anharmonicity, defects, and scattering by other electrons or by spins. A mean resistivity is that of the mean conductivity. A mean free path is the Fermi surface's ρλ over the resistivity, unless it's weighted by the current.", "lab_check": "This method missed its lab check. At room temperature the main method differed from the measured phonon-limited resistivities of 10 compounds by a factor of 1.6 on average (7 too low). Studies of one compound can differ by 70%. It differed from 16 less certain values, most of which include defects' resistance, by a factor of 1.9 on average (15 too low).", "conventional_cell_by_method": {"r²SCAN": {"a_A": 3.0371, "c_A": 3.6675}, "PBEsol": {"a_A": 2.9981, "c_A": 3.6649}, "RPBE": {"a_A": 3.1013, "c_A": 3.7606}}, "primitive_cell_in_r²SCAN": {"vectors_A": [[3.0371, 0.0, 0.0], [0.0, 3.0371, 0.0], [0.0, 0.0, 3.6675]], "fractional_sites": [["Pd", 0.0, 0.0, 0.0], ["Cd", 0.5, 0.5, 0.5]]}, "by_method": {"r²SCAN": {"resistivity_uohm_cm": {"295 K": {"along a": 4.31, "along c": 2.21, "mean": 3.27}, "373 K": {"along a": 5.5, "along c": 2.82, "mean": 4.18}, "673 K": {"along a": 10.1, "along c": 5.2, "mean": 7.68}}, "at_295_K": {"mean_free_path_nm": {"along a": 33.9, "along c": 38.5}, "current_weighted_mean_free_path_nm": {"along a": 37.1, "along c": 39.7}}, "on_the_0_K_Fermi_surface": {"electron_phonon_coupling": 0.141, "transport_coupling": {"along a": 0.152, "along c": 0.145}, "log_mean_phonon_meV": 11.4, "squared_plasma_energy_eV2": {"along a": 39.9, "along c": 74.4}}}, "PBEsol": {"resistivity_uohm_cm": {"295 K": {"along a": 4.12, "along c": 2.07, "mean": 3.1}, "373 K": {"along a": 5.26, "along c": 2.64, "mean": 3.95}, "673 K": {"along a": 9.59, "along c": 4.84, "mean": 7.23}}, "at_295_K": {"mean_free_path_nm": {"along a": 35.9, "along c": 39.7}, "current_weighted_mean_free_path_nm": {"along a": 38.8, "along c": 40.9}}, "on_the_0_K_Fermi_surface": {"electron_phonon_coupling": 0.13, "transport_coupling": {"along a": 0.14, "along c": 0.134}, "log_mean_phonon_meV": 11.7, "squared_plasma_energy_eV2": {"along a": 38.1, "along c": 72.6}}}, "RPBE": {"resistivity_uohm_cm": {"295 K": {"along a": 5.0, "along c": 2.5, "mean": 3.75}, "373 K": {"along a": 6.38, "along c": 3.2, "mean": 4.79}, "673 K": {"along a": 11.7, "along c": 5.92, "mean": 8.84}}, "at_295_K": {"mean_free_path_nm": {"along a": 30.2, "along c": 35.8}, "current_weighted_mean_free_path_nm": {"along a": 33.4, "along c": 36.4}}, "on_the_0_K_Fermi_surface": {"electron_phonon_coupling": 0.144, "transport_coupling": {"along a": 0.156, "along c": 0.143}, "log_mean_phonon_meV": 10.7, "squared_plasma_energy_eV2": {"along a": 35.2, "along c": 65.1}}}, "r²SCAN with spin–orbit coupling": {"resistivity_uohm_cm": {"295 K": {"along a": 4.4, "along c": 2.25, "mean": 3.34}, "373 K": {"along a": 5.61, "along c": 2.87, "mean": 4.26}, "673 K": {"along a": 10.3, "along c": 5.29, "mean": 7.82}}, "at_295_K": {"mean_free_path_nm": {"along a": 33.4, "along c": 37.7}, "current_weighted_mean_free_path_nm": {"along a": 36.5, "along c": 39.0}}, "on_the_0_K_Fermi_surface": {"electron_phonon_coupling": 0.143, "transport_coupling": {"along a": 0.154, "along c": 0.147}, "log_mean_phonon_meV": 11.4, "squared_plasma_energy_eV2": {"along a": 39.3, "along c": 73.9}}}}, "mean_resistivity_at_295_K": {"range_across_methods_as_percent_of_their_mean": 19.0, "over_copper's_in_the_same_functional": {"r²SCAN": 1.97, "PBEsol": 1.91, "RPBE": 2.01, "r²SCAN with spin–orbit coupling": 2.01}}, "convergence_in_r²SCAN_at_295_K": {"meshes": {"electrons": [20, 20, 16], "phonons": [5, 5, 4], "scattering": [20, 20, 16]}, "compared_with": {"electrons": [28, 28, 24], "phonons": [7, 7, 6], "scattering": [28, 28, 24]}, "largest_change_of_the_resistivity_along_an_axis_percent": 0.1}, "run_times": ["r²SCAN relaxation of the crystal, with a search for lower electronic states, in the DFT code (2 atoms): 39 s on 32 vCPUs (AMD EPYC 9755).", "PBEsol relaxation of the crystal, with a search for lower electronic states, in the DFT code (2 atoms): 24 s on 32 vCPUs (Intel Xeon).", "RPBE relaxation of the crystal, with a search for lower electronic states, in the DFT code (2 atoms): 34 s on 32 vCPUs (Intel Xeon).", "r²SCAN phonons and phonon-limited resistivity, in the DFT code, 2 runs (2 atoms): 206 to 461 s each on 32 vCPUs (AMD EPYC, AMD EPYC 9755).", "PBEsol phonons and phonon-limited resistivity, in the DFT code, 2 runs (2 atoms): 206 to 238 s each on 32 vCPUs (Intel Xeon).", "RPBE phonons and phonon-limited resistivity, in the DFT code, 2 runs (2 atoms): 180 to 221 s each on 32 vCPUs (AMD EPYC, Intel Xeon).", "r²SCAN with spin–orbit coupling phonons and phonon-limited resistivity, in the DFT code, 2 runs (2 atoms): 886 to 1,373 s each on 32 vCPUs (AMD EPYC, Intel Xeon).", "r²SCAN phonons and phonon-limited resistivity, in the DFT code (2 atoms): 117 s on one H100."]}